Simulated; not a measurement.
{"formula": "Ba2RhHfO6", "space_group": "Fm-3m", "property": "magnetic moments under pressure", "method": {"name": "r²SCAN, from cells of slightly less and more volume with the shape and atoms relaxed, at 0 K", "program": "dft", "known_error": "In our tests of r²SCAN on three strongly magnetic metals, the net moment's fall with pressure was within 12% of the measured one in two of them, but three times too small in YFe₂, and in 29 crystals whose d ln m/d ln V was 1 or more, another meta-GGA found no magnetic order in half, and typically differed by a factor of two in the rest."}, "notes": ["The values leave out spin–orbit coupling.", "The remaining notes are on the crystal's structure and ground state.", "Without a U, r²SCAN can turn an insulating oxide or halide with moments into a metal.", "The magnetic orders were compared without spin–orbit coupling, which is strong on Rh, and can change which is lowest.", "r²SCAN can give a metal moments that are too large, or that the real one lacks, and can choose the wrong order."], "caution": "The crystal's structure or ground state is in some doubt; see the notes after the results.", "structure": {"cell": {"a": 8.162}, "sites": [["Ba", "8c", 0.25, 0.25, 0.25], ["Rh", "4a", 0, 0, 0], ["Hf", "4b", 0.5, 0.5, 0.5], ["O", "24e", 0.2462, 0, 0]], "relaxed_in": "r²SCAN", "starting_structure": "a calculated one from the Alexandria database"}, "values": {"log_moment_slope_with_log_volume": 0.12, "hydrostatic_bulk_modulus_GPa": 174}, "ground_state": {"method": "r²SCAN", "program": "dft", "energy_above_hull_meV_per_atom": 12, "magnetic_order": "ferromagnetic"}, "notes_on_the_results": {"notes": ["With 2% less and more volume (steps of 0.02 in ln V), and the shape and atoms relaxed, in the same magnetic order, the pressure changes by +3.64 and −3.32 GPa, which is a bulk modulus of 174 GPa.", "The integral of the spin density's size, which is 0.11 μB per atom, changes by −0.24% when squeezed and by +0.25% when stretched, so d ln m/d ln V is 0.12. The net moment doesn't change.", "The remaining notes are on the crystal's structure and ground state.", "The Rh ions lie on a symmetry axis and, by a rough count from the net moment, may have their d level partly filled. Uniform strains that split it led to no clearly lower state, but no run started from a Jahn–Teller distortion that alternates from ion to ion. So r²SCAN could have missed a gap that needs such a distortion, or an order of the orbitals or charges."]}, "run_times": {"this_property": ["r²SCAN relaxation in a fixed cell, 3 runs (10 atoms, 9×9×9 k-mesh, spin-polarised): from 10 s (2 steps) to 14 s (3 steps) on 16 vCPUs (AMD EPYC), summing to 37 s."]}}